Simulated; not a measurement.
{"formula": "Ba2MgAu4Sb3", "space_group": "P-4m2", "property": "relaxed structure and formation energy", "method": {"name": "r²SCAN+rVV10", "program": "dft"}, "notes": ["A learned potential took the relaxation's first steps, and DFT finished it. No distortion of lower symmetry was looked for, except any that an order of spins or orbitals brings, so the crystal may be unstable against one.", "The values with spin–orbit coupling rest on a further run, with no atom moved. All the others leave it out.", "The hull is built from a list of measured and predicted phases of these elements, in the same method. Most of those were relaxed by a learned potential and then loosely by DFT, which in a few left the potential's cell as it was.", "In our tests the cohesive energies of 22 transition metals missed by 0.4 eV per atom on average, and a compound carries its elements' errors in proportion.", "The states at the Fermi level are averaged over about 0.1 eV.", "A label such as Au1 counts that element's sites, in the structure's order.", "The formation energy is relative to bcc Ba, hcp Mg, fcc Au and rhombohedral Sb.", "Our list of phases has no other structure of this formula, so none was compared."], "structure": {"cell": {"a": 4.747, "c": 11.381}, "sites": [["Ba", "2g", 0, 0.5, 0.2644], ["Mg", "1a", 0, 0, 0], ["Au", "1c", 0.5, 0.5, 0.5], ["Au", "1d", 0, 0, 0.5], ["Au", "2g", 0, 0.5, 0.8723], ["Sb", "1b", 0.5, 0.5, 0], ["Sb", "2g", 0, 0.5, 0.6321]], "relaxed_in": "r²SCAN+rVV10", "before_relaxation": {"source": "a calculated one from the Alexandria database", "space_group": "P-4m2", "cell": {"a": 4.8, "c": 11.616}, "sites": [["Ba", "2g", 0, 0.5, 0.264], ["Mg", "1a", 0, 0, 0], ["Au", "1c", 0.5, 0.5, 0.5], ["Au", "1d", 0, 0, 0.5], ["Au", "2g", 0, 0.5, 0.8712], ["Sb", "1b", 0.5, 0.5, 0], ["Sb", "2g", 0, 0.5, 0.6324]]}}, "values": {"formation_energy_eV_per_atom": -0.695, "energy_above_hull_meV_per_atom": 91, "cohesive_energy_eV_per_atom": 3.69, "band_gap_eV": 0.0, "states_at_fermi_level_per_eV_per_atom": 0.33, "unenhanced_sommerfeld_coefficient_mJ_per_K2_per_mol_of_atoms": 0.78, "density_g_per_cm3": 9.4, "volume_Å3_per_atom": 25.64, "magnetic_order": "none", "formation_energy_with_spin_orbit_eV_per_atom": -0.699, "band_gap_with_spin_orbit_eV": 0.0, "states_at_fermi_level_with_spin_orbit_per_eV_per_atom": 0.34, "dimensions_of_bonding": 3, "is_polar": false, "nearest_neighbours_Å": {"Au–Sb": 2.73, "Mg–Au": 2.78, "Ba–Sb": 3.56}, "neighbours": {"Ba": "6 Sb (4 at 3.56 and 2 at 3.83 Å), 8 Au (4 at 3.58 and 4 at 3.70 Å) and 2 Mg at 3.83 Å [1 more Sb at 4.19 Å]", "Mg": "4 Au at 2.78 Å, 4 Sb at 3.36 Å and 4 Ba at 3.83 Å [distorted cuboctahedron]", "Au1 and Au2": "4 Sb at 2.81 Å, 4 Au at 3.36 Å and 4 Ba at 3.58 Å", "Au3": "3 Sb (1 at 2.73 and 2 at 2.78 Å), 2 Mg at 2.78 Å and 4 Ba at 3.70 Å", "Sb1": "4 Au at 2.78 Å, 4 Mg at 3.36 Å and 4 Ba at 3.83 Å [distorted cuboctahedron]", "Sb2": "5 Au (1 at 2.73 and 4 at 2.81 Å) and 4 Ba at 3.56 Å [1 more Ba at 4.19 Å]"}, "lowest_mixture_of_other_formulas": [{"formula": "BaAuSb", "space_group": "P6_3/mmc", "share_of_atoms": 0.5, "formation_energy_eV_per_atom": -1.061, "structure_is_from": "the Materials Project"}, {"formula": "MgAuSb", "space_group": "F-43m", "share_of_atoms": 0.2, "formation_energy_eV_per_atom": -0.459, "structure_is_by_analogy": true}, {"formula": "BaAu2Sb2", "space_group": "P2_1/m", "share_of_atoms": 0.167, "formation_energy_eV_per_atom": -0.668, "structure_is_from": "the Materials Project"}, {"formula": "MgAu3", "space_group": "Cmcm", "share_of_atoms": 0.133, "formation_energy_eV_per_atom": -0.393, "structure_is_from": "the Materials Project"}], "energy_above_that_mixture_meV_per_atom": 91}, "notes_on_the_results": {"notes": ["No lower state came from starting with parallel spins."], "on_the_method": {"known_error": "On compounds with a large volume per atom in our tests, it missed measured formation enthalpies by 0.06 eV per atom and volumes by 1.7% on average. Its competing phases and elements may have used any of our builds. Put on one zero, their energies agreed within 0.13 meV per atom in nine of ten, but about one magnetic run in fifty ended in another state."}}, "run_times": {"relaxation_and_ground_state": ["The learned potential PET-MAD, first guess at the structure, which DFT may not use (10 atoms): 9 s on 4 vCPUs (Intel Xeon).", "r²SCAN+rVV10 single point, 5 runs (10 atoms): from 11 s (32 k-points, spin-polarised) to 22 s (384 k-points) on 4 vCPUs, summing to 85 s.", "r²SCAN+rVV10 relaxation, 2 runs (10 atoms, 4 steps): 18 s (144 k-points) and 24 s (384 k-points) on 16 vCPUs (Intel Xeon).", "r²SCAN+rVV10 single point with band energies (10 atoms, 196 k-points, bands at 101 k-points): 16 s on 16 vCPUs (Intel Xeon).", "r²SCAN+rVV10 single point with density of states (10 atoms, 72 k-points, 576-point k-mesh for the density of states): 18 s on 16 vCPUs (AMD EPYC).", "r²SCAN+rVV10+SOC single point with density of states (10 atoms, 72 k-points, 576-point k-mesh for the density of states): 41 s on 16 vCPUs (AMD EPYC).", "Together these used 37 vCPU-minutes."]}}